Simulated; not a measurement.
{"series": "Responses to fields and strains: AlN with 4 X on cation sites, in a cell of 48 formula units, as a film at +3% strain", "what_changes": "the element X", "about": "These values are gathered from the members' own records, and the series may have further members that aren't given here. A pair of members is compared in the methods that have both. The methods disagree on it if two put it in opposite orders, each by more than any stated margin, and it's otherwise too close to tell if one is within that margin. Signs are counted likewise. A percentage is null where the mean size is within the margin. Agreement between methods doesn't show that they're right.", "quantities": [{"quantity": "the wurtzite phase's static permittivity along c", "methods_and_checks": ["DFT, for one domain at 0 K, from structures that the learned potential PET-MAD proposed. Each functional has its own relaxations. Against measurements, the static permittivity of stress-free cells in r²SCAN+rVV10 had errors of −35 to +15% (9 values) in AlN and its alloys."], "members": [{"member": "Sc", "r²SCAN+rVV10": 11.01, "r²SCAN": 10.99, "PBEsol": 11.94, "LDA": 11.67}, {"member": "B", "r²SCAN+rVV10": 10.14, "r²SCAN": 10.15, "PBEsol": 10.89, "LDA": 10.59}, {"member": "Y", "r²SCAN+rVV10": 11.05, "r²SCAN": 11.05, "PBEsol": 11.99, "LDA": 11.69}, {"member": "Gd", "r²SCAN+rVV10": 11.11, "r²SCAN": 11.11, "PBEsol": 12.03, "LDA": 11.73}, {"member": "La", "r²SCAN+rVV10": 12.12, "r²SCAN": 12.1, "PBEsol": 13.09, "LDA": 12.8}, {"member": "Lu", "r²SCAN+rVV10": 10.84, "r²SCAN": 10.83, "PBEsol": 11.74, "LDA": 11.46}, {"member": "In", "r²SCAN+rVV10": 10.12, "r²SCAN": 10.12, "PBEsol": 10.9, "LDA": 10.59}], "agreement": {"margin": 0.05, "all methods": {"on_each_member's_sign": {"agree": 7, "disagree": 0}, "on_each_pair's_order": {"agree": 18, "disagree": 0, "too_close_to_tell": 3}}, "r²SCAN against r²SCAN+rVV10": {"on_each_member's_sign": {"agree": 7, "disagree": 0}, "on_each_pair's_order": {"agree": 19, "disagree": 0, "too_close_to_tell": 2}, "mean_difference": -0.00571, "mean_absolute_difference_as_percent_of_the_mean_size": 0.1, "mean_absolute_difference_in_changes_between_members_as_percent_of_their_mean_size": 1.7}, "PBEsol against r²SCAN+rVV10": {"on_each_member's_sign": {"agree": 7, "disagree": 0}, "on_each_pair's_order": {"agree": 18, "disagree": 0, "too_close_to_tell": 3}, "mean_difference": 0.884, "mean_absolute_difference_as_percent_of_the_mean_size": 8.1, "mean_absolute_difference_in_changes_between_members_as_percent_of_their_mean_size": 12.4}, "LDA against r²SCAN+rVV10": {"on_each_member's_sign": {"agree": 7, "disagree": 0}, "on_each_pair's_order": {"agree": 18, "disagree": 0, "too_close_to_tell": 3}, "mean_difference": 0.591, "mean_absolute_difference_as_percent_of_the_mean_size": 5.4, "mean_absolute_difference_in_changes_between_members_as_percent_of_their_mean_size": 13.4}}}, {"quantity": "the wurtzite phase's e33, in C/m²", "methods_and_checks": ["DFT, for one domain at 0 K, from structures that the learned potential PET-MAD proposed. Each functional has its own relaxations. Against measurements, the constants e of stress-free cells in r²SCAN+rVV10 had errors of −13 to +24% (14 values) in AlN and its alloys."], "members": [{"member": "Sc", "r²SCAN+rVV10": 2.49, "r²SCAN": 2.42, "PBEsol": 2.66, "LDA": 2.75}, {"member": "B", "r²SCAN+rVV10": 2.15, "r²SCAN": 2.09, "PBEsol": 2.28, "LDA": 2.35}, {"member": "Y", "r²SCAN+rVV10": 2.32, "r²SCAN": 2.26, "PBEsol": 2.49, "LDA": 2.56}, {"member": "Gd", "r²SCAN+rVV10": 2.25, "r²SCAN": 2.19, "PBEsol": 2.42, "LDA": 2.49}, {"member": "La", "r²SCAN+rVV10": 2.17, "r²SCAN": 2.11, "PBEsol": 2.34, "LDA": 2.41}, {"member": "Lu", "r²SCAN+rVV10": 2.39, "r²SCAN": 2.33, "PBEsol": 2.55, "LDA": 2.63}, {"member": "In", "r²SCAN+rVV10": 2.04, "r²SCAN": 1.98, "PBEsol": 2.13, "LDA": 2.19}], "agreement": {"margin": 0.015, "all methods": {"on_each_member's_sign": {"agree": 7, "disagree": 0}, "on_each_pair's_order": {"agree": 21, "disagree": 0}}, "r²SCAN against r²SCAN+rVV10": {"on_each_member's_sign": {"agree": 7, "disagree": 0}, "on_each_pair's_order": {"agree": 21, "disagree": 0}, "mean_difference": -0.0614, "mean_absolute_difference_as_percent_of_the_mean_size": 2.7, "mean_absolute_difference_in_changes_between_members_as_percent_of_their_mean_size": 1.5}, "PBEsol against r²SCAN+rVV10": {"on_each_member's_sign": {"agree": 7, "disagree": 0}, "on_each_pair's_order": {"agree": 21, "disagree": 0}, "mean_difference": 0.151, "mean_absolute_difference_as_percent_of_the_mean_size": 6.7, "mean_absolute_difference_in_changes_between_members_as_percent_of_their_mean_size": 16.7}, "LDA against r²SCAN+rVV10": {"on_each_member's_sign": {"agree": 7, "disagree": 0}, "on_each_pair's_order": {"agree": 21, "disagree": 0}, "mean_difference": 0.224, "mean_absolute_difference_as_percent_of_the_mean_size": 9.9, "mean_absolute_difference_in_changes_between_members_as_percent_of_their_mean_size": 20.7}}}, {"quantity": "the wurtzite phase's d33 with its plane clamped, in pm/V", "methods_and_checks": ["DFT, for one domain at 0 K, from structures that the learned potential PET-MAD proposed. Each functional has its own relaxations. Against measurements, the constants d of stress-free cells in r²SCAN+rVV10 had errors of −22 to +28% (9 values) in AlN and its alloys."], "members": [{"member": "Sc", "r²SCAN+rVV10": 10.17, "r²SCAN": 9.79, "PBEsol": 12.29, "LDA": 12.3}, {"member": "B", "r²SCAN+rVV10": 7.0, "r²SCAN": 6.78, "PBEsol": 8.21, "LDA": 8.11}, {"member": "Y", "r²SCAN+rVV10": 8.99, "r²SCAN": 8.71, "PBEsol": 10.82, "LDA": 10.67}, {"member": "Gd", "r²SCAN+rVV10": 8.52, "r²SCAN": 8.25, "PBEsol": 10.25, "LDA": 10.12}, {"member": "La", "r²SCAN+rVV10": 8.13, "r²SCAN": 7.84, "PBEsol": 9.72, "LDA": 9.64}, {"member": "Lu", "r²SCAN+rVV10": 9.4, "r²SCAN": 9.09, "PBEsol": 11.26, "LDA": 11.17}, {"member": "In", "r²SCAN+rVV10": 7.1, "r²SCAN": 6.86, "PBEsol": 8.09, "LDA": 7.95}], "agreement": {"margin": 0.05, "all methods": {"on_each_member's_sign": {"agree": 7, "disagree": 0}, "on_each_pair's_order": {"agree": 20, "disagree": 1}}, "r²SCAN against r²SCAN+rVV10": {"on_each_member's_sign": {"agree": 7, "disagree": 0}, "on_each_pair's_order": {"agree": 21, "disagree": 0}, "mean_difference": -0.284, "mean_absolute_difference_as_percent_of_the_mean_size": 3.4, "mean_absolute_difference_in_changes_between_members_as_percent_of_their_mean_size": 4.3}, "PBEsol against r²SCAN+rVV10": {"on_each_member's_sign": {"agree": 7, "disagree": 0}, "on_each_pair's_order": {"agree": 20, "disagree": 1}, "mean_difference": 1.62, "mean_absolute_difference_as_percent_of_the_mean_size": 19.1, "mean_absolute_difference_in_changes_between_members_as_percent_of_their_mean_size": 32.9}, "LDA against r²SCAN+rVV10": {"on_each_member's_sign": {"agree": 7, "disagree": 0}, "on_each_pair's_order": {"agree": 20, "disagree": 1}, "mean_difference": 1.52, "mean_absolute_difference_as_percent_of_the_mean_size": 18.0, "mean_absolute_difference_in_changes_between_members_as_percent_of_their_mean_size": 35.6}}}, {"quantity": "the wurtzite phase's thickness coupling kt², in %", "methods_and_checks": ["DFT, for one domain at 0 K, from structures that the learned potential PET-MAD proposed. Each functional has its own relaxations. Against measurements, the coupling of stress-free cells in r²SCAN+rVV10 had errors of −4 to +94% (7 values) in AlN and its alloys."], "members": [{"member": "Sc", "r²SCAN+rVV10": 20.6, "r²SCAN": 19.6, "PBEsol": 23.6, "LDA": 24.7}, {"member": "B", "r²SCAN+rVV10": 14.3, "r²SCAN": 13.6, "PBEsol": 16.3, "LDA": 16.9}, {"member": "Y", "r²SCAN+rVV10": 17.6, "r²SCAN": 16.7, "PBEsol": 20.2, "LDA": 20.9}, {"member": "Gd", "r²SCAN+rVV10": 16.3, "r²SCAN": 15.5, "PBEsol": 18.9, "LDA": 19.6}, {"member": "La", "r²SCAN+rVV10": 14.1, "r²SCAN": 13.4, "PBEsol": 16.4, "LDA": 17.0}, {"member": "Lu", "r²SCAN+rVV10": 19.0, "r²SCAN": 18.1, "PBEsol": 21.6, "LDA": 22.4}, {"member": "In", "r²SCAN+rVV10": 13.9, "r²SCAN": 13.2, "PBEsol": 15.2, "LDA": 15.7}], "agreement": {"margin": 0.15, "all methods": {"on_each_member's_sign": {"agree": 7, "disagree": 0}, "on_each_pair's_order": {"agree": 20, "disagree": 0, "too_close_to_tell": 1}}, "r²SCAN against r²SCAN+rVV10": {"on_each_member's_sign": {"agree": 7, "disagree": 0}, "on_each_pair's_order": {"agree": 21, "disagree": 0}, "mean_difference": -0.814, "mean_absolute_difference_as_percent_of_the_mean_size": 4.9, "mean_absolute_difference_in_changes_between_members_as_percent_of_their_mean_size": 4.5}, "PBEsol against r²SCAN+rVV10": {"on_each_member's_sign": {"agree": 7, "disagree": 0}, "on_each_pair's_order": {"agree": 20, "disagree": 0, "too_close_to_tell": 1}, "mean_difference": 2.34, "mean_absolute_difference_as_percent_of_the_mean_size": 14.2, "mean_absolute_difference_in_changes_between_members_as_percent_of_their_mean_size": 19.9}, "LDA against r²SCAN+rVV10": {"on_each_member's_sign": {"agree": 7, "disagree": 0}, "on_each_pair's_order": {"agree": 20, "disagree": 0, "too_close_to_tell": 1}, "mean_difference": 3.06, "mean_absolute_difference_as_percent_of_the_mean_size": 18.5, "mean_absolute_difference_in_changes_between_members_as_percent_of_their_mean_size": 26.8}}}, {"quantity": "the wurtzite phase's C33, in GPa", "methods_and_checks": ["DFT, for one domain at 0 K, from structures that the learned potential PET-MAD proposed. Each functional has its own relaxations. Against measurements, the stiffness of stress-free cells in r²SCAN+rVV10 had errors of −16 to +14% (19 values) in AlN and its alloys."], "members": [{"member": "Sc", "r²SCAN+rVV10": 245.0, "r²SCAN": 247.0, "PBEsol": 216.0, "LDA": 224.0}, {"member": "B", "r²SCAN+rVV10": 307.0, "r²SCAN": 308.0, "PBEsol": 278.0, "LDA": 290.0}, {"member": "Y", "r²SCAN+rVV10": 258.0, "r²SCAN": 260.0, "PBEsol": 230.0, "LDA": 240.0}, {"member": "Gd", "r²SCAN+rVV10": 265.0, "r²SCAN": 266.0, "PBEsol": 236.0, "LDA": 246.0}, {"member": "La", "r²SCAN+rVV10": 267.0, "r²SCAN": 269.0, "PBEsol": 240.0, "LDA": 250.0}, {"member": "Lu", "r²SCAN+rVV10": 254.0, "r²SCAN": 256.0, "PBEsol": 226.0, "LDA": 235.0}, {"member": "In", "r²SCAN+rVV10": 288.0, "r²SCAN": 289.0, "PBEsol": 263.0, "LDA": 276.0}], "agreement": {"margin": 1.5, "all methods": {"on_each_member's_sign": {"agree": 7, "disagree": 0}, "on_each_pair's_order": {"agree": 21, "disagree": 0}}, "r²SCAN against r²SCAN+rVV10": {"on_each_member's_sign": {"agree": 7, "disagree": 0}, "on_each_pair's_order": {"agree": 21, "disagree": 0}, "mean_difference": 1.57, "mean_absolute_difference_as_percent_of_the_mean_size": 0.6, "mean_absolute_difference_in_changes_between_members_as_percent_of_their_mean_size": 2.3}, "PBEsol against r²SCAN+rVV10": {"on_each_member's_sign": {"agree": 7, "disagree": 0}, "on_each_pair's_order": {"agree": 21, "disagree": 0}, "mean_difference": -27.9, "mean_absolute_difference_as_percent_of_the_mean_size": 10.4, "mean_absolute_difference_in_changes_between_members_as_percent_of_their_mean_size": 6.5}, "LDA against r²SCAN+rVV10": {"on_each_member's_sign": {"agree": 7, "disagree": 0}, "on_each_pair's_order": {"agree": 21, "disagree": 0}, "mean_difference": -17.6, "mean_absolute_difference_as_percent_of_the_mean_size": 6.5, "mean_absolute_difference_in_changes_between_members_as_percent_of_their_mean_size": 12.5}}}]}